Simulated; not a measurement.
{"formula": "Pr3CBr5", "space_group": "P-1", "property": "vacancy", "of": {"defect": "Br vacancy", "site": ["Br", "2i", 0.3623, 0.9829, 0.7865], "charge": 0}, "method": {"name": "r²SCAN+rVV10 supercell, relaxed in a fixed cell", "program": "our DFT code", "known_error": "In 25 pure metals the vacancy's energy was 0.3 eV from the measured one on average and up to 1.1 eV off, and five vacancies other than O's in compounds with a gap were 0.2 to 1.1 eV too low; no alloy or metallic compound was checked, and of magnetic compounds only two oxides, whose O vacancies were 0.3 and 0.9 eV too high."}, "notes": ["It is in a supercell of 72 atoms that repeats every 12.6 Å.", "The 4f electrons of Pr are held in the core, so a vacancy's electrons or holes can't change their number here. If they do in the real crystal, the vacancy takes less energy.", "In the compound the chemical potential of Br is at most its element's, and wherever it is lower, the vacancy costs less by as much.", "Only the neutral defect was calculated, though in a crystal with a gap a charged one may cost less.", "An element's sites are numbered in the order in which the structure lists them.", "The remaining notes are on the crystal's structure and ground state.", "Pr is calculated as trivalent, with its 4f electrons held in the core, so their moment and levels are left out. Its PAW file is pslibrary's, regenerated with an added f projector that was set by agreement with VASP."], "caution": "The crystal's structure or ground state is in some doubt; see the notes after the results.", "values": {"formation_energy_with_its_atom_put_in_its_element_eV": 4.03, "the_same_with_no_atom_moved_eV": 4.07, "element_as": "solid Br₂ (space group Cmce)", "change_of_net_moment_without_4f_moments_muB": 1.0}, "structure": {"cell": {"a": 7.6, "b": 9.065, "c": 9.129, "alpha": 108.37, "beta": 97.8, "gamma": 106.31}, "sites": [["Pr", "2i", 0.0243, 0.2129, 0.4151], ["Pr", "2i", 0.1121, 0.5416, 0.2637], ["Pr", "2i", 0.4003, 0.6598, 0.7061], ["C", "2i", 0.0932, 0.5347, 0.5464], ["Br", "2i", 0.0963, 0.8746, 0.3184], ["Br", "2i", 0.1668, 0.2202, 0.1296], ["Br", "2i", 0.2639, 0.5858, 0.9709], ["Br", "2i", 0.3623, 0.9829, 0.7865], ["Br", "2i", 0.4534, 0.3156, 0.5879]], "relaxed_in": "r²SCAN+rVV10", "starting_structure": "a calculated one from the Materials Project"}, "ground_state": {"method": "r²SCAN+rVV10", "program": "our DFT code", "energy_above_hull_meV_per_atom": 0, "magnetic_order_without_4f_moments": "none"}, "notes_on_the_results": {"notes": ["Of the sites that DFT relaxed, the cheapest is Br4.", "Relaxing moves the nearest atoms: 2 Pr by 0.07 Å inwards on average.", "The crystal's gap in r²SCAN+rVV10 is 0.56 eV, and the vacancy leaves no level deep in it, and no free electrons or holes. Its filled levels lie in the valence band or near it, so any electrons that it frees lie that low, which doesn't rule out a deep donor.", "A learned potential (PET-OMat) gave DFT its first guesses, and found no other low minimum by pushing the atoms around this vacancy. Also relaxed: Br2, 0.02 eV higher (its largest move is Br's 0.12 Å); Br3, 0.18 eV higher (its largest move is Pr's 0.16 Å); Br1, 0.19 eV higher (its largest move is Br's 0.14 Å); Br5, 0.29 eV higher.", "The remaining notes are on the crystal's structure and ground state.", "Learned potentials relaxed some other structures of this formula and put them higher, and DFT didn't calculate them, so one may still be lower.", "At its size, the gap in r²SCAN+rVV10 is typically 20 to 40% too narrow, by our tests, and can be under half the real one."]}, "run_times": {"this_property": ["The learned potential PET-OMat, relaxations of a supercell with a vacancy (71 atoms, 5 defect positions): 53 s on 16 vCPUs (Intel Xeon).", "Our DFT code, r²SCAN+rVV10 relaxation in a fixed cell, 11 runs (8 k-points): from 61 s (71 atoms, 5 steps) to 2.4 min (71 atoms, spin-polarised, 6 steps) on 16 vCPUs, summing to 17 min.", "Our DFT code, r²SCAN+rVV10 single point, 19 runs: from 12 s (18 atoms, 32 k-points) to 4.8 min (71 atoms, 3×3×3 k-mesh, spin-polarised) on 16 vCPUs, summing to 30 min.", "Together these used 13 vCPU-hours.", "Its runs, timed or not, include those on the perfect crystal, but not any shared ones behind its element's energy."]}}